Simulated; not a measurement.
{"formula": "RbTlUBr6", "space_group": "P-31c", "property": "Bader charges", "method": {"name": "r²SCAN+U (U = 1 eV on uranium), with Bader's analysis of the density", "program": "our DFT code", "known_error": "In our tests on over 100 crystals, our DFT code's and VASP's mean charges of an element differed by 0.01 e in the median, and by about 0.3 e at most, in perchlorates, where our DFT code's match a calculation with all the electrons."}, "notes": ["A Bader charge is not an oxidation state: in a salt it's usually smaller, and in an alloy it also counts how the atoms share the space.", "Our own script averages the atoms' charges, and gives any maximum of the density on a bond between two like atoms of a non-metal or metalloid to those atoms.", "The values leave out spin–orbit coupling.", "The remaining notes are on the crystal's structure and ground state.", "The ground state's moments on uranium are the spins alone, without the orbital moments that spin–orbit coupling brings. The real moments on uranium, and their order, may be quite different, or they may vanish.", "In our tests on UO₂, CeO₂ and CeF₃, the gap in r²SCAN+U was about 1 to 3 eV too narrow (against the measured gaps in Chen and Kaltsoyannis, J. Phys. Chem. C 126, 11426, 2022; Lukens et al., Chemical Science, 2023; and Itoh et al., Journal of Luminescence, 2009).", "With spin–orbit coupling a gap in r²SCAN+U is usually too narrow, so it needn't be nearer the real one than the gap without.", "r²SCAN+U can choose the wrong magnetic order, or give one to a crystal that really has none."], "caution": "The crystal's structure or ground state is in some doubt; see the notes after the results.", "values": {"mean_charges_e": {"Rb": 0.88, "Tl": 0.72, "U": 2.27, "Br": -0.64}, "mean_basin_volumes_Å3": {"Rb": 30.6, "Tl": 34.2, "U": 20.3, "Br": 43.6}}, "structure": {"cell": {"a": 8.11, "c": 13.522}, "sites": [["Rb", "2b", 0, 0, 0], ["Tl", "2c", "1/3", "2/3", 0.25], ["U", "2d", "2/3", "1/3", 0.25], ["Br", "12i", 0.0484, 0.3905, 0.6299]], "relaxed_in": "r²SCAN+U (U = 1 eV on uranium)", "starting_structure": "a calculated one from the Alexandria database"}, "ground_state": {"method": "r²SCAN+U", "program": "our DFT code", "energy_above_hull_meV_per_atom": 29, "magnetic_order": "ferromagnetic", "kind_of_order_is_decided_in_this_method": false}, "notes_on_the_results": {"notes": ["The basins leave out 10% of the cell, where the density is under 0.001 electrons per bohr³.", "The remaining notes are on the crystal's structure and ground state.", "The magnetic order is undecided, since the lowest states are too close to rank with confidence. The spins lie 8.1 Å or more apart and hardly couple, so they would be paramagnetic at all but the lowest temperatures."]}, "run_times": {"this_property": ["Our DFT code, r²SCAN+U single point with Bader charges (18 atoms, 75 k-points, spin-polarised): 37 s on 16 vCPUs (Intel Xeon)."]}}